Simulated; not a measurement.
{"film": "Al3Ta", "face": "Al₃Ta(110)", "precursor": "TaCl5", "co_reactants": ["AlH3(N(CH3)3)"], "about": "A calculated cycle of thermal atomic layer deposition (ALD), in growth on one face of the film itself, so it says nothing of nucleation on another material. Its values are calculated, and use a measurement only where they say so. The precursor and the process may never have been tried, and volatility wasn't calculated. * marks an adsorbed species, (g) a gas and (s) a solid. Formulas show which atoms are joined, and no multiple bonds.", "caveat": "In rev-vdW-DF2's tests of this slab with Cl, CO and an adatom, a finer k-mesh than the energies' moved an energy of adsorption by up to 0.01 eV (0.7%), a wider cell (where the site was the same) by 0.01 eV (0.6%), and more held layers by 0.04 eV (2.3%), where the percentages are of those energies' mean size.", "series": ["Thermal ALD on Al₃Ta(110) with AlH3(N(CH3)3), in which the metal's precursor changes", "Thermal ALD on Al₃Ta(110) from TaCl5, in which the co-reactant changes", "Thermal ALD from TaCl5 and AlH3(N(CH3)3), in which the film or its face changes"], "method": {"slab": "The slab was cut from the crystal at rev-vdW-DF2's lattice (a = 3.846, c = 8.550 Å), and is 8.1 Å thick, with its lowest 57% of atoms held and Al outermost. In rev-vdW-DF2 it had the lowest surface energy of 23 endings of 9 low-index faces that aren't polar, each in its smallest cell, at chemical potentials midway between those of the film's equilibria with its two neighbouring solids.", "dft": "Plane-wave PAW DFT in our DFT code. Each adsorbed fragment and each step was calculated alone on a slab about 11 to 14 Å wide. Learned potentials proposed poses and paths, and rev-vdW-DF2 gave the structures and the adsorbates' harmonic vibrations. r²SCAN+rVV10, optB88-vdW and RPBE are single points on those. optB88-vdW is close kin to rev-vdW-DF2, so their agreement shows little. RPBE has no dispersion, and can leave a molecule unbound on those structures, which acts as a false barrier to its landing, so its kinetics means little for bulky precursors.", "network": "The steps were listed by rule: the loss of each ligand, the scissions of small fragments, chosen transfers of H and of ligands, and the ways to volatile products. A step outside that list may be faster. A metal complex or silane that any of our cycles doses is taken only in the pose in which it lands, even where a step makes it on the face. Some have a form that is lower by 0.2 to about 2 eV, so such a step can be far too slow. A larger ligand breaks down only by the one or two routes that a rough search with the learned potential PET-MAD found easiest, and takes H in one order. That choice matters: for one Ru precursor, adding other cycles' carbon fragments cut the growth 7 to 600 times, and the precursor's own deposition thousands of times. The co-reactant by itself runs on all this cycle's steps, which depend on the precursor's ligands, so its own deposit, and whether growth counts as self-limited, can differ greatly between cycles on one face.", "rates": "Harmonic transition-state theory, on the adsorbates' own modes less a saddle's lowest, with those under 50 cm⁻¹ raised to that, and ideal gases with their full entropy. There's no tunnelling, and equivalent paths count once. Diffusion and a molecule's landing in its adsorbed state are assumed to have no barrier. An atom joins or leaves a solid, with no barrier, as a bare adatom. On a flat face a lone one usually lies well above the solid, so the last ligand may leave more easily at a real step or island. A metal atom can also do so with one of the face's O, as at a kink, and in a further run with one halogen. Either can give etching, which may or may not be real. Where DFT's layers of a compound film's own elements, or of Al or Zn, gather into islands, atoms also pass straight between those and the solids, which can speed etching as well as growth, though a step's values are a lone adatom's. Other atoms first have to leave theirs.", "simulation": "Our own mean-field rate equations, with 15 sites a nm² and nothing fitted to measurements, ran from the clean face for up to 100 cycles. Residues can go on building up for thousands, so even a growth that isn't marked as still changing may later fall, or stop. By-products never return, one with a metal, Si or B but no C or H leaves no faster than its vapour pressure in that functional allows (where it isn't also a reactant, and the calculated solids and 100 Pa of O2 can make it up; RPBE's is often many powers of ten above the others', and can give false etching), and the face keeps its structure. In a cycle, residues stay on top and block the face, and a solid that their chemical potentials favour is only noted. The precursor was also run by itself, on the steps that all its cycles on this face share, and once more with its metal's carbides, nitrides, oxides and phosphides free to grow and one atomic layer of the film within reach. Any carbon of its own can also become graphite, with no barrier, in a third such run, and in no other. In those three its own O, and its N except on a nitride, are crowded as its other fragments are. No other solid has a surface of its own, so the model can miss the growth of an oxide that ends a real window. The cycles ended sooner only where they repeated exactly, or were very slow to integrate. Any others are marked as still changing if their deposit varied by over 5% plus 0.005 atoms a nm² in the last 30, unless they swing. A swing's mean can depend on the time steps. The metal and each calculated compound of the film's two elements can grow, with no barrier to nucleation or to mixing, though a bare metal atom reaches a compound only through its pure solid, and one atomic layer of the earlier film can react in each cycle, or in the whole of a reactant's run by itself. Many windows rest on that depth. Bare foreign adatoms that are under 1e-20 a site name no solid, unless the face also holds islands of them, or bare carbon chains.", "crowding": "A fragment's binding weakens as in DFT's layers of it, or of one with the same two or more atoms other than H, and steeply beyond the densest, which a small cell can make too sharp for a large ligand. Any other, and NH3, is raised by the layer's spreading pressure times its van der Waals footprint, and if it's volatile by at most its binding. Any attraction in DFT's layers is left out, unless single atoms gather into islands. A gas with a calculated vapour pressure counts as volatile above 1e-4 Pa, a sharp switch that can itself start or stop the growth. Only this cycle's own layers lend their curves, so another cycle on this face may crowd the same fragment differently. A molecule that may lie on top of the layer takes almost no room, so one that evaporates slowly can pile up past a layer. A metal complex's saddle is raised as its reactants are, and any other by the mean of its two sides. There are no hydrogen bonds between unlike species, so NH3 and H2O are hindered too much. In 5678 of our rev-vdW-DF2 calculations of a fragment or a saddle in a layer of another, made after this rule was chosen, the mean rise was 0.52 eV, and 0.80 eV by this rule, whose mean error was 0.50 eV (77% of the rises' mean size). 40% of those layers were of O, CO, Cl or F, and 75% on pure metals. A full layer can jam, since a step's products need their whole size in it, which can give a false lack of growth. Growth can be very sensitive to those sizes: making one residue 7% smaller cut one cycle's a hundredfold, and giving fragments that differ only in H their own sizes, in place of one, moved some onsets by over 200 K, in several functionals alike. The model also assumes that H crowds only H, that bare metal atoms crowd only each other, that a co-reactant's own O, N, halogen, Si, B, Al or Zn species crowd only each other (but for O beside a halide or oxide precursor), and that all the rest crowd each other. In DFT's layers those groups do crowd each other. The assumption stands in for a real layer's defects and for reactions on top of it, so the groups' amounts can add up to more than a real face holds. One further run has a single group. Where a layer was calculated in two cells, and its lone fragment binds more strongly in the wider one than in the narrower, that gain is left out, as is any smaller repulsion. Once off its Al, the alane's amine is crowded with the precursor's residues, on its own layer's curve, but is raised by at most its binding."}, "checks_against_measurements": ["This model missed our pass mark against published processes (70% of each outcome right, and temperatures within 50 K, better than guessing their median and 75% in order). So did an earlier version, whose cases guided its changes. It ran at its own doses, on flat faces, and is fitted to no case, but wasn't built blind to any. Growth counted, self-limited or not, at any temperature that the paper tried, unless one foreign solid stayed favoured. The figures are rev-vdW-DF2's. Its new cases are too few for a pass. Of 6 processes that grew the metal, it grew it in 3, but all of those are just old cases with one more dose. In 6 that grew an oxide or a nitride, it grew no metal, but nothing else either. Many of the published ones are only upper bounds, and one is disputed. On the old cases, which are no test of the changes, it grew the metal in 19 of the 24 that did (RPBE in 4, and rev-vdW-DF2 in 2 if every adsorbate crowds every other), and wrongly in 3 of the 11 that didn't. It was off by 78 K (16%; +58 K) in 18 lowest reported temperatures of growth, against 47 K for guessing, and by 267 K (50%; +255 K) in 8 of decomposition, or 126 K (24%; +37 K) with graphite, against 86 K. Most of the processes that grew the metal burn the ligands of Ru, Rh or Ir, and none confirms the model's growth from a chloride, or of a silicide or an aluminide.", "Against the tabulated enthalpies of 26 whole reactions of 12 precursors (halides, carbonyls and RuO₄), for each molecule of precursor, the mean absolute error was 1.57 eV (47% of the mean size) in rev-vdW-DF2, 1.59 (47%) in r²SCAN+rVV10, 1.94 (57%) in optB88-vdW and 1.76 (52%) in RPBE. Every one was too far uphill in every method, so the methods' spread doesn't show this error. VASP repeated three of them in all but RPBE, and was a further 0.05 to 0.36 eV uphill (2% to 13% of the error). In rev-vdW-DF2, 93 differences between them of over 0.3 eV (5.1 on average) were 15% off, and 95% had the right sign. So rev-vdW-DF2 missed our pass mark (0.5 eV and 15%). For 3 that burn two precursors' ligands, the mean absolute error was 5.53 eV (8.9% of the mean size) in rev-vdW-DF2, 4.46 (7.1%) in r²SCAN+rVV10, 5.67 (9.1%) in optB88-vdW and 4.88 (7.8%) in RPBE. So rev-vdW-DF2 missed our pass mark (the same).", "Against 15 barriers of small molecules on Ru, Rh, Ir and NiAl, derived from measurements (three are those of functionals that match molecular beams, one of them RPBE), the mean absolute error was 0.41 eV (46% of the mean size) in rev-vdW-DF2, 0.50 (55%) in r²SCAN+rVV10, 0.35 (39%) in optB88-vdW and 0.16 (18%) in RPBE. On average rev-vdW-DF2 put the 7 from the gas 0.56 eV (77%) too low, the 5 splittings on the surface 0.29 eV (31%) too low and the 3 recombinations 0.28 eV (22%) too high. In rev-vdW-DF2, 29 differences between them of over 0.2 eV (0.87 on average) were 58% off, and 86% had the right sign. So rev-vdW-DF2 missed our pass mark (0.2 eV and 25%, with differences under 50% off and 85% right in sign). RPBE met it. Trends between faces are barely tested. No measured case had a halogen, a precursor or a large ligand, or was on Mo or a silicide.", "Against 9 binding energies of H, O and small molecules on Ru, Rh and Ir, derived from measurements, the mean absolute error was 0.33 eV (29% of the mean size) in rev-vdW-DF2, 0.49 (43%) in r²SCAN+rVV10, 0.33 (29%) in optB88-vdW and 0.29 (25%) in RPBE. In rev-vdW-DF2, all of them were too strong. RPBE's error is mostly that of NH₃ and two alkanes, which it binds too weakly or not at all. So rev-vdW-DF2 missed our pass mark (0.2 eV and 25%, with differences under 50% off and 85% right in sign). Trends between faces are barely tested. No measured case had a halogen, a precursor or a large ligand, or was on Mo or a compound."], "this_network": {"fragments": 66, "steps": {"with a saddle": 101, "with no saddle on their lowest proposed path": 1, "with an estimated top": 3, "dropped, since a fragment of theirs falls apart by itself": 1}, "layers": 16}, "how_steps_are_given": "All are for the bare face, and count from reactants that lie apart, so crowding changes them. A rate is the constant times each reactant's coverage, and a landing's is for one site at its dose's pressure. The bonds and the prefactor are rev-vdW-DF2's, and the prefactor goes with the electronic barrier at 300 °C. The lists of fastest steps rank only scissions, chosen transfers and desorption, and not additions or most other reverse steps, which may be faster.", "cycle": {"simulation": "rev-vdW-DF2's at 125 °C", "outcome": "growth, off the film's composition; the co-reactant by itself, from the clean face, goes on depositing its own metal", "its last cycle's balance for each Ta atom, to two figures, without traces but with side reactions, which an endless supply of gas can make huge": "11 AlH3(N(CH3)3)(g) + 2.7 TaCl5(g) → Al3Ta(s) + 4.2 Al(s) + 1.7 TaCl4(g) + 3.1 AlHCl2(g) + 0.36 AlH2Cl(g) + 0.71 AlH3(g) + 11 N(CH3)3(g) + 14 H2(g)", "doubt": "For its gases to leave at 125 °C, the model's crowding has to weaken their binding: TaCl4's by at least 1.7 eV. On a real face they may stay, or react in another way.", "route": "One closed route along that cycle's net flows, for one unit of Al3Ta. Others run beside it, so its net reaction needn't be the balance.", "net": {"reaction": "11/2 AlH3(N(CH3)3)(g) + TaCl5(g) → Al3Ta(s) + 5/2 AlHCl2(g) + 11/2 N(CH3)3(g) + 7 H2(g)", "electronic energy, and free energy at 200, 300 and 400 °C with each gas at 1 bar, in eV": {"rev-vdW-DF2": [-1.36, -6.82, -7.86, -8.92], "r²SCAN+rVV10": [-1.32, -6.78, -7.83, -8.88], "optB88-vdW": [-0.5, -5.95, -7.0, -8.06], "RPBE": [-2.69, -8.15, -9.19, -10.25]}, "agreement": "The functionals agree on the sign at 300 °C, where they differ by up to 2.19 eV, or 27% of its mean size.", "by_other_methods": {"about": "Enthalpy at 298 K, partly from measurement. The gases and the solid's free atoms are in each method, in Gaussians, with rev-vdW-DF2's vibrations. The atoms condense by their elements' measured enthalpies of sublimation (CRC Handbook, 2000), and a compound forms from its elements in rev-vdW-DF2. It has no spin–orbit coupling, whose lowering of a heavy atom would put deposition further downhill. No rate or simulation uses it. Against the tabulated enthalpies of 12 reductions of gaseous halides and oxides by H₂, the mean absolute error was 0.46 eV (20% of the mean size) in ωB97M-V, 0.55 (23%) in ωB97M(2) and 0.35 (15%) in CCSD(T). So ωB97M-V missed our pass mark (0.5 eV and 15%). On the 26 reactions by which the slabs' methods were checked, the mean absolute error was 0.72 eV (21% of the mean size) in ωB97M-V, 0.85 (25%) in ωB97M(2) and 0.32 (9.4%) in CCSD(T). On the 3 that burn ligands, the mean absolute error was 1.68 eV (2.7% of the mean size) in ωB97M-V, 1.68 (2.7%) in ωB97M(2) and 0.32 (2.1%) in CCSD(T) (on the 1 that gave a value). No scored case had Rh or Ir.", "enthalpy_at_25_°C_eV": {"CCSD(T)": -1.56, "ωB97M-V": -1.59, "ωB97M(2)": -1.08}}}, "doses": [{"dose": "TaCl5", "sum": "TaCl5(g) + 11/2 Al* + 5/2 H* → Al3Ta(s) + 5/2 AlHCl2(g)", "steps": [{"step": "TaCl5(g) → TaCl5*", "rev-vdW-DF2": [-2.3, 0.0, 3.6, 3.6, 3.6], "r²SCAN+rVV10": [-2.57, 0.0, 3.6, 3.6, 3.6], "optB88-vdW": [-2.33, 0.0, 3.6, 3.6, 3.6], "RPBE": [-0.93, 0.0, 3.6, 3.6, 3.6]}, {"step": "TaCl5* → TaCl4* + Cl*", "rev-vdW-DF2": [-0.96, 0.28, 9.7, 10.3, 10.6], "r²SCAN+rVV10": [-0.86, 0.36, 8.9, 9.6, 10.1], "optB88-vdW": [-0.94, 0.3, 9.6, 10.1, 10.5], "RPBE": [-0.95, 0.31, 9.5, 10.0, 10.4], "bonds_at_the_saddle": "Ta–Cl 3.08 Å", "log10_prefactor": 12.8}, {"step": "TaCl4* → TaCl3* + Cl*", "rev-vdW-DF2": [0.11, 0.53, 7.5, 8.5, 9.2], "r²SCAN+rVV10": [0.26, 0.66, 6.2, 7.4, 8.2], "optB88-vdW": [0.09, 0.52, 7.6, 8.6, 9.2], "RPBE": [-0.04, 0.47, 8.2, 9.1, 9.7], "bonds_at_the_saddle": "Ta–Cl 3.36 Å", "log10_prefactor": 13.2}, {"step": "TaCl3* → TaCl2* + Cl*", "rev-vdW-DF2": [0.03, 0.36, 9.0, 9.6, 10.1], "r²SCAN+rVV10": [0.09, 0.41, 8.5, 9.2, 9.8], "optB88-vdW": [0.01, 0.34, 9.2, 9.8, 10.3], "RPBE": [-0.15, 0.27, 9.9, 10.4, 10.8], "bonds_at_the_saddle": "Ta–Cl 3.59 Å", "log10_prefactor": 12.8}, {"step": "TaCl2* → TaCl* + Cl*", "rev-vdW-DF2": [0.41, 0.68, 5.2, 6.4, 7.3], "r²SCAN+rVV10": [0.37, 0.75, 4.4, 5.8, 6.8], "optB88-vdW": [0.38, 0.64, 5.5, 6.7, 7.5], "RPBE": [0.24, 0.65, 5.5, 6.7, 7.5], "bonds_at_the_saddle": "Ta–Cl 3.67 Å", "log10_prefactor": 12.4}, {"step": "TaCl* → Ta* + Cl*", "rev-vdW-DF2": [0.77, 0.92, 2.5, 4.3, 5.5], "r²SCAN+rVV10": [1.04, 1.19, -0.3, 1.9, 3.5], "optB88-vdW": [0.77, 0.91, 2.7, 4.4, 5.6], "RPBE": [0.9, 1.05, 1.2, 3.1, 4.5], "bonds_at_the_saddle": "Ta–Cl 4.01 Å", "log10_prefactor": 12.4}, {"step": "Al* + Cl* → AlCl*", "times": "5/2", "rev-vdW-DF2": [0.28, 0.43, 8.1, 8.9, 9.4], "r²SCAN+rVV10": [0.22, 0.46, 7.7, 8.6, 9.2], "optB88-vdW": [0.26, 0.42, 8.1, 8.9, 9.5], "RPBE": [0.26, 0.37, 8.6, 9.3, 9.8], "bonds_at_the_saddle": "Al–Cl 2.26 Å", "log10_prefactor": 12.6}, {"step": "AlCl* + H* → AlHCl*", "times": "5/2", "rev-vdW-DF2": [-0.63, 0.0, 13.0, 13.1, 13.1], "r²SCAN+rVV10": [-0.73, 0.0, 13.0, 13.1, 13.1], "optB88-vdW": [-0.62, 0.0, 13.0, 13.1, 13.1], "RPBE": [-0.64, 0.0, 13.0, 13.1, 13.1], "bonds_at_the_saddle": "Al–H 2.70 Å", "log10_prefactor": 13.1}, {"step": "AlHCl* + Cl* → AlHCl2*", "times": "5/2", "rev-vdW-DF2": [-0.58, 0.0, 12.6, 12.6, 12.5], "r²SCAN+rVV10": [-0.65, 0.0, 12.8, 12.7, 12.6], "optB88-vdW": [-0.57, 0.0, 12.6, 12.6, 12.5], "RPBE": [-0.47, 0.03, 12.0, 12.1, 12.1], "bonds_at_the_saddle": "Al–Cl 3.33 Å", "log10_prefactor": 12.6}, {"step": "AlHCl2* → AlHCl2(g)", "times": "5/2", "rev-vdW-DF2": [2.19, 2.19, -5.4, -1.5, 1.2], "r²SCAN+rVV10": [2.39, 2.39, -7.6, -3.3, -0.4], "optB88-vdW": [2.14, 2.14, -4.9, -1.1, 1.5], "RPBE": [1.5, 1.5, 1.9, 4.5, 6.3], "log10_prefactor": 17.7}, {"step": "Ta* → Ta(s)", "reaction_energy_eV": {"rev-vdW-DF2": -2.2, "r²SCAN+rVV10": -2.41, "optB88-vdW": -2.14, "RPBE": -2.03}}, {"step": "1/3 Ta(s) + Al* → 1/3 Al3Ta(s)", "times": "3", "reaction_energy_eV": {"rev-vdW-DF2": -0.67, "r²SCAN+rVV10": -0.83, "optB88-vdW": -0.65, "RPBE": -0.67}}]}, {"dose": "AlH3(N(CH3)3)", "sum": "11/2 AlH3(N(CH3)3)(g) → 11/2 Al* + 11/2 N(CH3)3(g) + 7 H2(g) + 5/2 H*", "steps": [{"step": "AlH3(N(CH3)3)(g) → AlH3(N(CH3)3)*", "times": "11/2", "rev-vdW-DF2": [-1.6, 0.0, 4.9, 4.9, 4.9], "r²SCAN+rVV10": [-1.83, 0.0, 4.9, 4.9, 4.9], "optB88-vdW": [-1.53, 0.0, 4.9, 4.9, 4.9], "RPBE": [-0.76, 0.0, 4.9, 4.9, 4.9]}, {"step": "AlH3(N(CH3)3)* → AlH3* + N(CH3)3*", "times": "11/2", "rev-vdW-DF2": [-0.23, 0.57, 7.3, 8.3, 9.1], "r²SCAN+rVV10": [-0.2, 0.7, 6.0, 7.3, 8.1], "optB88-vdW": [-0.26, 0.55, 7.6, 8.6, 9.3], "RPBE": [-0.22, 0.46, 8.5, 9.3, 9.9], "bonds_at_the_saddle": "Al–N 2.75 Å", "log10_prefactor": 13.4}, {"step": "N(CH3)3* → N(CH3)3(g)", "times": "11/2", "rev-vdW-DF2": [1.08, 1.08, 6.1, 7.9, 9.1], "r²SCAN+rVV10": [1.17, 1.17, 5.2, 7.2, 8.5], "optB88-vdW": [1.14, 1.14, 5.6, 7.4, 8.7], "RPBE": [0.29, 0.29, 13.0, 13.1, 13.1], "log10_prefactor": 17.4}, {"step": "AlH3Cl* → AlH2Cl* + H*", "times": "11/2", "rev-vdW-DF2": [0.11, 0.21, 11.2, 11.6, 11.9], "r²SCAN+rVV10": [0.09, 0.22, 11.2, 11.6, 11.9], "optB88-vdW": [0.09, 0.19, 11.5, 11.8, 12.1], "RPBE": [0.02, 0.14, 12.1, 12.3, 12.5], "bonds_at_the_saddle": "Al–H 3.11 Å", "log10_prefactor": 13.5}, {"step": "AlH2Cl* → AlHCl* + H*", "times": "11/2", "rev-vdW-DF2": [0.7, 0.7, 6.3, 7.7, 8.6], "r²SCAN+rVV10": [0.77, 0.77, 5.6, 7.1, 8.1], "optB88-vdW": [0.72, 0.72, 6.1, 7.5, 8.4], "RPBE": [0.67, 0.67, 6.6, 7.9, 8.8], "bonds_at_the_saddle": "Al–H 2.53 Å", "log10_prefactor": 13.8}, {"step": "AlHCl* → AlCl* + H*", "times": "11/2", "rev-vdW-DF2": [0.63, 0.63, 6.7, 7.9, 8.7], "r²SCAN+rVV10": [0.73, 0.73, 5.5, 6.9, 7.9], "optB88-vdW": [0.62, 0.62, 6.7, 7.9, 8.8], "RPBE": [0.64, 0.64, 6.5, 7.8, 8.6], "bonds_at_the_saddle": "Al–H 2.70 Å", "log10_prefactor": 13.3}, {"step": "AlCl* → Al* + Cl*", "times": "11/2", "rev-vdW-DF2": [-0.28, 0.15, 11.1, 11.4, 11.6], "r²SCAN+rVV10": [-0.22, 0.24, 10.2, 10.6, 10.9], "optB88-vdW": [-0.26, 0.16, 11.0, 11.3, 11.5], "RPBE": [-0.26, 0.11, 11.5, 11.7, 11.9], "bonds_at_the_saddle": "Al–Cl 2.26 Å", "log10_prefactor": 12.7}, {"step": "AlH3* + Cl* → AlH3Cl*", "times": "11/2", "rev-vdW-DF2": [0.04, 0.16, 11.1, 11.4, 11.6], "r²SCAN+rVV10": [0.01, 0.16, 11.1, 11.4, 11.6], "optB88-vdW": [0.08, 0.18, 10.9, 11.2, 11.4], "RPBE": [0.1, 0.22, 10.5, 10.9, 11.1], "bonds_at_the_saddle": "Al–Cl 2.50 Å", "log10_prefactor": 12.8}, {"step": "2 H* → H2*", "times": "7", "rev-vdW-DF2": [-0.18, 0.82, 4.8, 6.3, 7.4], "r²SCAN+rVV10": [-0.15, 0.85, 4.4, 6.0, 7.1], "optB88-vdW": [-0.17, 0.86, 4.4, 5.9, 7.1], "RPBE": [-0.28, 0.8, 5.0, 6.5, 7.5], "bonds_at_the_saddle": "H–H 1.22 Å", "log10_prefactor": 13.5}, {"step": "H2* → H2(g)", "times": "7", "rev-vdW-DF2": [0.06, 0.06, 11.6, 11.5, 11.5], "r²SCAN+rVV10": [0.05, 0.05, 11.6, 11.5, 11.5], "optB88-vdW": [0.07, 0.07, 11.5, 11.4, 11.4], "RPBE": [-0.01, 0.0, 12.3, 12.1, 12.0], "log10_prefactor": 12.0}]}]}, "competing_reactions": {"fastest_steps_of_each_reactant_and_ligand": {"TaCl5*": [{"step": "TaCl5* + AlH2* → TaCl4* + AlH2Cl*", "rev-vdW-DF2": [-1.5, 0.09, 11.4, 11.6, 11.7], "r²SCAN+rVV10": [-1.53, 0.04, 12.0, 12.1, 12.1], "optB88-vdW": [-1.48, 0.08, 11.6, 11.7, 11.8], "RPBE": [-1.51, 0.13, 11.0, 11.3, 11.4], "bonds_at_the_saddle": "Ta–Cl 3.04 Å, Cl–Al 2.43 Å", "log10_prefactor": 12.4}, {"step": "TaCl5* → TaCl4* + Cl*", "values": "as above"}, {"step": "TaCl5* + AlH3* → TaCl4* + AlH3Cl*", "rev-vdW-DF2": [-0.92, 0.57, 6.6, 7.7, 8.5], "r²SCAN+rVV10": [-0.85, 0.63, 6.0, 7.2, 8.0], "optB88-vdW": [-0.86, 0.57, 6.6, 7.7, 8.4], "RPBE": [-0.85, 0.65, 5.8, 7.0, 7.8], "bonds_at_the_saddle": "Ta–Cl 3.27 Å, Cl–Al 2.68 Å", "log10_prefactor": 12.7}, {"step": "TaCl5* → TaCl5(g)", "rev-vdW-DF2": [2.3, 2.3, -6.3, -2.2, 0.6], "r²SCAN+rVV10": [2.57, 2.57, -9.1, -4.5, -1.4], "optB88-vdW": [2.33, 2.33, -6.6, -2.5, 0.4], "RPBE": [0.93, 0.93, 8.4, 9.9, 10.9], "log10_prefactor": 18.0}], "AlH3(N(CH3)3)*": [{"step": "AlH3(N(CH3)3)* → AlH2(N(CH3)3)* + H*", "rev-vdW-DF2": [0.34, 0.34, 9.8, 10.5, 11.0], "r²SCAN+rVV10": [0.35, 0.35, 9.7, 10.4, 10.9], "optB88-vdW": [0.36, 0.36, 9.6, 10.3, 10.8], "RPBE": [0.3, 0.3, 10.2, 10.8, 11.3], "bonds_at_the_saddle": "Al–H 2.75 Å", "log10_prefactor": 13.5}, {"step": "AlH3(N(CH3)3)* → AlH3* + N(CH3)3*", "values": "as above"}, {"step": "AlH3(N(CH3)3)* → AlH3(N(CH3)3)(g)", "rev-vdW-DF2": [1.6, 1.6, 1.2, 4.1, 6.1], "r²SCAN+rVV10": [1.83, 1.83, -1.2, 2.1, 4.4], "optB88-vdW": [1.53, 1.53, 2.0, 4.7, 6.6], "RPBE": [0.76, 0.76, 10.2, 11.5, 12.4], "log10_prefactor": 18.2}], "N(CH3)3*": [{"step": "N(CH3)3* → N(CH3)3(g)", "values": "as above"}, {"step": "N(CH3)3* → CH3N(CH2)CH3* + H*", "rev-vdW-DF2": [0.32, 1.51, -1.8, 0.7, 2.5], "r²SCAN+rVV10": [0.39, 1.55, -2.3, 0.3, 2.2], "optB88-vdW": [0.28, 1.57, -2.4, 0.2, 2.1], "RPBE": [0.43, 1.65, -3.3, -0.5, 1.5], "bonds_at_the_saddle": "C–H 1.50 Å", "log10_prefactor": 14.0}]}, "the_precursor_alone": {"gases_given_off_less_taken_up_per_nm2": {"TaCl5(g)": -26, "TaCl4(g)": 22, "AlCl3(g)": 11, "AlCl(g)": 0.0082}, "left_on_each_nm2": {"Cl*": 9.3}, "one_of_its_routes": "TaCl5(g) → TaCl4(g) + Cl*", "steps": [{"step": "TaCl5(g) → TaCl5*", "values": "as above"}, {"step": "TaCl5* → TaCl4* + Cl*", "values": "as above"}, {"step": "TaCl4* → TaCl4(g)", "rev-vdW-DF2": [3.34, 3.34, -16.5, -10.5, -6.3], "r²SCAN+rVV10": [3.39, 3.39, -17.1, -11.0, -6.7], "optB88-vdW": [3.31, 3.31, -16.2, -10.2, -6.1], "RPBE": [1.9, 1.9, -1.2, 2.1, 4.4], "log10_prefactor": 18.8}]}, "by_thermodynamics": {"about": "Each reactant's most favourable overall reaction by itself or with the film, whatever its rate, among the calculated solids and this network's gases, by rev-vdW-DF2's free energy at 300 °C.", "TaCl5": {"reaction": "13/15 Al3Ta(s) + TaCl5(g) → 5/3 AlCl3(s) + 14/15 Ta2Al(s)", "electronic energy, and free energy at 200, 300 and 400 °C with each gas at 1 bar, in eV": {"rev-vdW-DF2": [-2.71, -1.59, -1.38, -1.16], "r²SCAN+rVV10": [-2.96, -1.84, -1.63, -1.41], "optB88-vdW": [-3.05, -1.94, -1.72, -1.5], "RPBE": [-0.86, 0.26, 0.47, 0.69]}, "agreement": "The functionals disagree on the sign at 300 °C, where they differ by up to 2.19 eV, or 168% of its mean size."}, "AlH3(N(CH3)3)": {"reaction": "12/13 Al3Ta(s) + AlH3(N(CH3)3)(g) → 9/13 Al4C3(s) + AlN(s) + 12/13 TaC(s) + 6 H2(g)", "electronic energy, and free energy at 200, 300 and 400 °C with each gas at 1 bar, in eV": {"rev-vdW-DF2": [-2.83, -6.45, -6.98, -7.53], "r²SCAN+rVV10": [-2.88, -6.49, -7.02, -7.57], "optB88-vdW": [-3.27, -6.88, -7.42, -7.97], "RPBE": [-1.43, -5.05, -5.58, -6.13]}, "agreement": "The functionals agree on the sign at 300 °C, where they differ by up to 1.84 eV, or 27% of its mean size."}}, "decomposition_in_the_gas": {"method": "Single points in Gaussian bases in our DFT code, on PBE0-D3(BJ) structures, for the single steps that a search with the learned potential OrbMol-v2 found likeliest. Saddles have transition-state theory's rates, and bonds that break without one a ceiling, from rejoining at every collision. Surfaces, chains and routes of several steps aren't counted, and can be far faster. Against 5 measured rates of silanes' and aluminium alkyls' eliminations at high pressure, the rates were off by a mean factor of 18.1 in ωB97M-V, 19.8 in PBE0-D3(BJ) and 86.0 in r²SCAN-D4. So ωB97M-V missed our pass mark (tenfold, with differences under 50% off and 85% right in sign). No transition metal's rate was checked, nor the slowing at low pressure. These rates aren't in the simulation.", "TaCl5": {"fastest_at_400_°C": "TaCl5 → TaCl4 + Cl", "log10 of a ceiling on the calculated channels' forward rate per second at 200, 300 and 400 °C": {"ωB97M-V": [-20.1, -13.6, -9.1], "PBE0-D3(BJ)": [-21.3, -14.6, -9.9], "r²SCAN-D4": [-22.6, -15.7, -10.8], "ωB97M(2)": [-21.2, -14.5, -9.9], "CCSD(T)": [-20.7, -14.1, -9.5]}}, "AlH3(N(CH3)3)": {"fastest_at_400_°C": "AlH3(N(CH3)3) → AlH3 + N(CH3)3", "log10 of a ceiling on the calculated channels' forward rate per second at 200, 300 and 400 °C": {"ωB97M-V": [2.3, 4.2, 5.3], "PBE0-D3(BJ)": [2.3, 4.2, 5.3], "r²SCAN-D4": [2.0, 4.1, 5.2], "ωB97M(2)": [2.2, 4.2, 5.3], "CCSD(T)": [2.1, 4.1, 5.3]}}}}, "simulated_growth": {"about": "Simulated every 25 °C. Growth is the metal's atoms a nm² in the last cycle, and counts from 0.15. It's unlimited, as in chemical vapour deposition, if it's over 30 or if a dose of the precursor by itself still deposits over a quarter as much after 200 to 1,900 s of it, on the shared steps, which lack any traps or routes that this cycle's add. That deposit may then still be changing, by tenfold or more. What one reactant deposits otherwise is named at about that share, and etching is a net loss of the metal. Such rates assume an endless supply of gas. Self-limited growth needn't be saturated, since the cycle may clear the residues that stop a reactant by itself. A window is where growth is self-limited, the metal's share of the deposit is within 9 at.% of the film's, the precursor doesn't go on depositing with its residues, and no foreign solid is named. One is named only if it's favoured at the end of every dose (in unlimited growth, of the precursor's), among the elements and the incomplete set of compounds, nearly all binary, that were calculated. The face also has to hold over one atom a nm² of each of its foreign elements, even if only in whole ligands, so a solid may be favoured within a window too. Of several, the one that gains most for each of its atoms is named, though another may be more stable. All four functionals put every checked deposition from a halide, a carbonyl or RuO4 too far uphill, by about half of its enthalpy's mean size, so a lack of growth, or etching, may be false even where they agree.", "doubt": "No calculated solid limits how fast AlHCl2, AlH3 and AlH2Cl can leave, so that volatility is assumed. TaCl4 leaves as fast as its vapour pressure in the model allows at 125 to 150 °C in rev-vdW-DF2; 125 to 175 °C in r²SCAN+rVV10; 150 to 225 °C in optB88-vdW. That rate is an upper bound, and the pressure can be several powers of ten off, so any etching, onset or end of growth there is unsure. Near or below the simulated amounts of Cl* and H*, DFT's layers rebuild the face or react, so their saturation is unsure, and a real face may go on reacting.", "rev-vdW-DF2": {"outcomes": {"50 to 75 °C": "no growth of Al3Ta", "100 °C": "no growth of Al3Ta; the co-reactant by itself, from the clean face, goes on depositing its own metal", "125 °C": "growth, off the film's composition; the co-reactant by itself, from the clean face, goes on depositing its own metal", "150 °C": "growth, off the film's composition; a dose converts or removes nearly all of the main solid within reach, so the amounts may depend on that assumed depth; the co-reactant by itself, from the clean face, goes on depositing its own metal", "175 to 650 °C": "the cycles deposit an excess of the co-reactant's metal, off the film's composition; a dose converts or removes nearly all of the main solid within reach, so the amounts may depend on that assumed depth; the co-reactant by itself, from the clean face, goes on depositing its own metal"}, "°C": [150, 200, 250, 300, 350], "Ta in a cycle": [0.062, 2.1, 8.9, 7.7, 10, 13, 15], "Ta from the precursor alone": [0, 0, 0, 0, 0, 0, 0], "at_100_°C_where_the_cycles_give_no_growth": {"left_on_each_nm2": {"H*": 13, "Al*": 12, "AlH2Cl*": 8.5, "TaCl2*": 3.6}, "most_limiting_step": "TaCl* → Ta* + Cl*, in the dose and purge of TaCl5. Its barrier on the bare face is 0.92 eV. Made ten times faster both ways, it raises the growth a few cycles later from 0.063 to 0.12, the most of 15 tried that pile up no residue. Over the last 20 of 200 more cycles the mean growth is 0.12 with that haste, and 0.067 without. It makes a bare adatom, which real growth may not need."}}, "r²SCAN+rVV10": {"outcomes": {"50 to 100 °C": "no growth of Al3Ta", "125 to 150 °C": "no growth of Al3Ta; the co-reactant by itself, from the clean face, goes on depositing its own metal", "175 to 200 °C": "no growth of Al3Ta; a dose converts or removes nearly all of the main solid within reach, so the amounts may depend on that assumed depth; the co-reactant by itself, from the clean face, goes on depositing its own metal", "225 °C": "the cycles deposit an excess of the co-reactant's metal; a dose converts or removes nearly all of the main solid within reach, so the amounts may depend on that assumed depth; the co-reactant by itself, from the clean face, goes on depositing its own metal", "250 to 650 °C": "the cycles deposit an excess of the co-reactant's metal, off the film's composition; a dose converts or removes nearly all of the main solid within reach, so the amounts may depend on that assumed depth; the co-reactant by itself, from the clean face, goes on depositing its own metal"}, "°C": [150, 200, 250, 300, 350], "Ta in a cycle": [0, 0, 0.0079, 0.97, 1.8, 3.0], "Ta from the precursor alone": [0, 0, 0, 0, 0, 0, 0], "atoms from AlH3(N(CH3)3) alone, in one dose after a long exposure of the clean face": [0, 1.5, 48, 910, 11000, 79000, 380000], "at_200_°C_where_the_cycles_give_no_growth": {"left_on_each_nm2": {"Al*": 15, "AlH2Cl*": 8.6, "H*": 3.6, "TaCl4*": 1.3}, "most_limiting_step": "TaCl* → Ta* + Cl*, in the dose and purge of TaCl5. Its barrier on the bare face is 1.19 eV. Made ten times faster both ways, it raises the growth a few cycles later from 0.0079 to 0.071, the most of 23 tried that pile up no residue. Over the last 20 of 200 more cycles the mean growth is 0.068 with that haste, and 0.0079 without. It makes a bare adatom, which real growth may not need."}}, "optB88-vdW": {"outcomes": {"50 to 75 °C": "no growth of Al3Ta", "100 °C": "no growth of Al3Ta; the co-reactant by itself, from the clean face, goes on depositing its own metal", "125 to 175 °C": "growth; the co-reactant by itself, from the clean face, goes on depositing its own metal", "200 to 650 °C": "the cycles deposit an excess of the co-reactant's metal, off the film's composition; a dose converts or removes nearly all of the main solid within reach, so the amounts may depend on that assumed depth; the co-reactant by itself, from the clean face, goes on depositing its own metal"}, "°C": [150, 200, 250, 300, 350], "Ta in a cycle": [0.086, 16, 11, 12, 14, 16], "Ta from the precursor alone": [0, 0.0076, 0, 0, 0, 0, 0], "atoms from AlH3(N(CH3)3) alone, in one dose after a long exposure of the clean face": [0.22, 13, 280, 3000, 21000, 91000], "at_100_°C_where_the_cycles_give_no_growth": {"left_on_each_nm2": {"H*": 13, "AlH2Cl*": 8.3, "TaCl2*": 3.5, "AlH3Cl*": 0.74}, "most_limiting_step": "TaCl* → Ta* + Cl*, in the dose and purge of AlH3(N(CH3)3). Its barrier on the bare face is 0.91 eV. Made ten times faster both ways, it raises the growth a few cycles later from 0.086 to 0.18, the most of 16 tried that pile up no residue. Over the last 20 of 200 more cycles the mean growth is 0.15 with that haste, and 0.086 without. It makes a bare adatom, which real growth may not need."}}, "RPBE": {"outcomes": {"50 to 75 °C": "no growth of Al3Ta", "100 to 175 °C": "growth; the co-reactant by itself, from the clean face, goes on depositing its own metal", "200 to 575 °C": "the cycles deposit an excess of the co-reactant's metal, off the film's composition; a dose converts or removes nearly all of the main solid within reach, so the amounts may depend on that assumed depth; the co-reactant by itself, from the clean face, goes on depositing its own metal", "600 to 650 °C": "the cycles deposit an excess of the co-reactant's metal; a dose converts or removes nearly all of the main solid within reach, so the amounts may depend on that assumed depth; the co-reactant by itself, from the clean face, goes on depositing its own metal"}, "°C": [150, 200, 250, 300, 350], "Ta in a cycle": [12, 13, 16, 17, 17], "Ta from the precursor alone": [0, 0, 0, 0, 0, 0, -0.037], "atoms from AlH3(N(CH3)3) alone, in one dose after a long exposure of the clean face": [0.39, 8.3, 3500, 11000, 24000], "at_75_°C_where_the_cycles_give_no_growth": {"left_on_each_nm2": {"H*": 12, "AlH2Cl*": 6.2, "TaCl2*": 3.0, "AlH3*": 1.5}, "most_limiting_step": "2 H* → H2*, in the dose and purge of AlH3(N(CH3)3). Its barrier on the bare face is 0.80 eV. Made ten times faster both ways, it raises the growth a few cycles later from 0.029 to 0.049, the most of 14 tried that pile up no residue. Over the last 20 of 200 more cycles the mean growth is 0.064 with that haste, and 0.029 without."}}, "rev-vdW-DF2, if every adsorbate crowds every other": {"50 to 75 °C": "no growth of Al3Ta", "100 °C": "no growth of Al3Ta, with solid Ta2H (which is unstable to its elements at 300 °C, and so stands for an impure film) favoured", "125 °C": "self-limited growth, off the film's composition, with solid Ta2H (which is unstable to its elements at 300 °C, and so stands for an impure film) favoured", "150 °C": "growth, off the film's composition, with solid Ta2H (which is unstable to its elements at 300 °C, and so stands for an impure film) favoured; the co-reactant by itself, from the clean face, goes on depositing its own metal", "175 °C": "growth, off the film's composition; the co-reactant by itself, from the clean face, goes on depositing its own metal", "200 °C": "growth; a dose converts or removes nearly all of the main solid within reach, so the amounts may depend on that assumed depth; the co-reactant by itself, from the clean face, goes on depositing its own metal", "225 to 650 °C": "the cycles deposit an excess of the co-reactant's metal, off the film's composition; a dose converts or removes nearly all of the main solid within reach, so the amounts may depend on that assumed depth; the co-reactant by itself, from the clean face, goes on depositing its own metal"}, "rev-vdW-DF2, if a metal atom can join or leave the film with one halogen, as at a kink": {"50 °C": "no growth of Al3Ta, with solid Ta2H (which is unstable to its elements at 300 °C, and so stands for an impure film) favoured", "75 °C": "self-limited growth, off the film's composition, with solid Ta2H (which is unstable to its elements at 300 °C, and so stands for an impure film) favoured", "100 to 125 °C": "growth, off the film's composition, with solid Ta2H (which is unstable to its elements at 300 °C, and so stands for an impure film) favoured; the co-reactant by itself, from the clean face, goes on depositing its own metal", "150 to 175 °C": "growth; a dose converts or removes nearly all of the main solid within reach, so the amounts may depend on that assumed depth; the co-reactant by itself, from the clean face, goes on depositing its own metal", "200 to 400 °C": "the cycles deposit an excess of the co-reactant's metal, off the film's composition; a dose converts or removes nearly all of the main solid within reach, so the amounts may depend on that assumed depth; the co-reactant by itself, from the clean face, goes on depositing its own metal", "425 to 650 °C": "the cycles deposit an excess of the co-reactant's metal; a dose converts or removes nearly all of the main solid within reach, so the amounts may depend on that assumed depth; the co-reactant by itself, from the clean face, goes on depositing its own metal"}}, "one_simulated_cycle": {"about": "Cycle 87 of rev-vdW-DF2's simulation at 125 °C, on each nm². Only the largest amounts are given.", "doses": [{"dose": "TaCl5", "gases_given_off_less_taken_up": {"AlHCl2(g)": 1.1, "TaCl5(g)": -0.95, "TaCl4(g)": 0.6, "H2(g)": 0.54, "AlH2Cl(g)": 0.074}, "left_after_its_purge": {"Al*": 17, "H*": 9.4, "AlH2Cl*": 8.7, "TaCl2*": 3.6, "AlH3Cl*": 0.23}, "change_in_solids": {"Al(s)": -2.0, "Al3Ta(s)": 0.26}}, {"dose": "AlH3(N(CH3)3)", "gases_given_off_less_taken_up": {"H2(g)": 4.5, "AlH3(N(CH3)3)(g)": -4.0, "N(CH3)3(g)": 4.0, "AlH3(g)": 0.25, "AlH2Cl(g)": 0.054}, "left_after_its_purge": {"Al*": 17, "H*": 12, "AlH2Cl*": 8.3, "TaCl2*": 3.3, "AlH3Cl*": 0.56, "TaCl3*": 0.16}, "change_in_solids": {"Al(s)": 3.5, "Al3Ta(s)": 0.096}}]}, "simulated_window_up_to_400_°C": {"rev-vdW-DF2": "none", "r²SCAN+rVV10": "none", "optB88-vdW": "none", "RPBE": "none", "agreement": "No functional has one.", "rev-vdW-DF2, if every adsorbate crowds every other": "none", "rev-vdW-DF2, if a metal atom can join or leave the film with one halogen, as at a kink": "none"}}